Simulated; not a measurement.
{"formula": "UP2O8I", "space_group": "C2/m", "property": "lattice thermal conductivity", "of": {"temperature_K": 300}, "method": {"name": "the phonons' Boltzmann equation by relaxation times, with three-phonon and isotope scattering but none by spins, and wave-like tunnelling between branches, on forces from r²SCAN", "program": "The DFT code and phono3py 4.13, with our own scripts for the force constants", "known_error": "In our tests near 300 K, some in PBEsol, crystals that were too anharmonic for this method or had imaginary modes came out at 0.3 to 4 times the measured value."}, "notes": ["The crystal is taken as perfectly ordered, and any mixing of its elements on one kind of site, as in a solid solution, would usually lower the conductivity, and greatly if their masses differ widely.", "An element's sites are numbered in the order in which the structure lists them.", "The vibrations are calculated without spin–orbit coupling, which can shift them with such heavy atoms.", "The remaining notes are on the crystal's structure and ground state.", "A partly filled 5f shell has several states in r²SCAN, and a calculation can end in one that is up to 0.1 eV per atom above the lowest, with another gap and another ranking of the magnetic orders.", "The ground state's moments on uranium are the spins alone, without the orbital moments that spin–orbit coupling brings. The real moments on uranium, and their order, may be quite different, or they may vanish.", "r²SCAN puts the filled 5f levels of uranium too high and the empty ones too low, so the real gap may be much wider than r²SCAN's, as it was by 1.5 to 2 eV in our tests of three dioxides.", "The ground state's two gaps alone don't show whether spin–orbit coupling has inverted the bands.", "With spin–orbit coupling a gap in r²SCAN is usually too narrow, unless the bands are inverted, so it needn't be nearer the real one than the gap without.", "r²SCAN can choose the wrong magnetic order, or give one to a crystal that really has none."], "caution": "Some of these results are doubtful; see the notes after them.", "structure": {"cell": {"a": 9.611, "b": 5.578, "c": 9.05, "beta": 105.43}, "sites": [["U", "2a", 0, 0, 0], ["P", "4i", 0.289, 0, 0.8005], ["O", "4i", 0.1702, 0, 0.8873], ["O", "4i", 0.2281, 0, 0.6291], ["O", "8j", 0.1149, 0.277, 0.1466], ["I", "2c", 0, 0, 0.5]], "relaxed_in": "r²SCAN", "starting_structure": "a calculated one from the Alexandria database"}, "values": {"conductivity_W_per_m_K": null}, "ground_state": {"method": "r²SCAN", "program": "dft", "energy_above_hull_meV_per_atom": 4, "magnetic_order": "antiferromagnetic", "kind_of_order_is_decided_in_this_method": false}, "notes_on_the_results": {"notes": ["The conductivity isn't settled, since the fitted force constants give imaginary phonons, among them one of 51i cm⁻¹ at Γ, with 100% of its kinetic energy on O (75% on O3 and 16% on O1), so the crystal is probably unstable at 0 K in this method.", "With the imaginary modes simply left out, phono3py gives 1.0 W/(m K) at 300 K, as a mean over directions, with principal values from 0.53 to 1.5. That is by relaxation times and tunnelling, and without four-phonon scattering. It may be far off, and counts as no value. In our test in DFT, five real crystals with modes of up to 110i cm⁻¹ came out at 0.3 to 1.9 times their measured conductivities.", "The forces are those of the antiferromagnetic state that was calculated, at 0 K. Its spins then have less symmetry than the crystal, so the fit averages the force constants over their domains, and misses the harmonic forces by 0.4%. Heat that the spins carry is left out, and so is their scattering of phonons. That scattering would lower the lattice's part, above all where the spins are disordered. In our test at 300 K, MnF₂, MnO and MnTe, and NiO and Fe₂O₃ with a U, came out at 0.7 to 1.4 times their measured conductivities, but Cr₂O₃ at 3.4 times.", "Its harmonic spectrum, by frozen waves, isn't settled, since shifts of the atoms by about 0.003 Å changed the energy or the moments by more than harmonic forces allow. So its stability isn't known, and the same may have spoilt the numbers here.", "The remaining notes are on the crystal's structure and ground state.", "The magnetic order is undecided, since the lowest states are too close to rank with confidence.", "The gap depends on the order: in r²SCAN and on the same k-points, another state, with a net moment of 1.0 μB per formula unit, has a gap that is 0.06 eV narrower."]}, "run_times": {"this_property": ["Drawing of randomly displaced supercells: 3 s on 4 vCPUs (AMD EPYC).", "r²SCAN single point, 62 runs (spin-polarised): from 25 s (72 atoms, 4 k-points) to 5.7 min (120 atoms, 2×2×2 k-mesh) on 16 vCPUs, summing to 98 min.", "PBEsol+U single point, 3 runs (24 atoms, spin-polarised): from 29 s (24 k-points) to 93 s (84 k-points) on 16 vCPUs (Intel Xeon), summing to 2.6 min.", "PBEsol+U single point, 2 runs (24 atoms, 12 k-points, spin-polarised, light settings): 19 to 20 s each on 4 vCPUs (Intel Xeon).", "PBEsol+U search for the lowest filling of the orbitals, 2 runs (24 atoms, 6 k-points, spin-polarised, light settings): 15 to 23 s each on 4 vCPUs (Intel Xeon).", "PBEsol+U relaxation (24 atoms, 24 k-points, spin-polarised, 10 steps): 2.5 min on 16 vCPUs (Intel Xeon).", "PBEsol+U single point with band energies, 2 runs (24 atoms, 84 k-points, spin-polarised): 75 s (bands at 24 k-points) and 1.9 min (bands at 107 k-points) on 16 vCPUs (Intel Xeon).", "PBEsol+U DFPT permittivity and Born charges with their ground state (24 atoms, 60 k-points, 240-point k-mesh for the field's response in a reduced basis, spin-polarised): 15 min on 32 vCPUs (Intel Xeon).", "phono3py, harmonic phonons, after a fit of force constants to given forces (12 atoms, 770 q-points): 68 s on 16 vCPUs (Intel Xeon).", "phono3py, phonon Boltzmann transport by relaxation times with three-phonon scattering, after a fit of force constants to given forces (12 atoms, 770 q-points): 4.0 min on 16 vCPUs (Intel Xeon).", "Together these used 38 vCPU-hours."]}}